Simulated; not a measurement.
{"formula": "Na4U3RuN8", "space_group": "R-3m", "property": "band gap", "method": {"name": "HSE06, without phonons or spin–orbit coupling, but for the values that name the coupling", "program": "dft", "known_error": "In our three tests on gaps that end in an empty f level, HSE06 without spin–orbit coupling lay 0 to 1.1 eV above the measured optical gap."}, "notes": ["Whether the gap is direct is left open, since the calculated cell is nearly 4 copies of a smaller one, whose bands it folds together.", "In our tests on eight semiconductors of Ru or Ir, HSE06's gaps were 0.3 eV wider than measured on average, and r²SCAN's were the nearer in six.", "The change that spin–orbit coupling makes to the gap is from HSE06 made self-consistent with it.", "The remaining notes are on the crystal's structure and ground state.", "In our tests against measurement, r²SCAN bound U₂N₃ too strongly, by 0.12 to 0.15 eV per atom, though it had UN's formation energy right.", "The ground state's two gaps alone don't show whether spin–orbit coupling has inverted the bands."], "structure": {"cell": {"a": 6.734, "c": 16.805}, "sites": [["Na", "3a", 0, 0, 0], ["Na", "9e", 0.5, 0, 0], ["U", "9d", 0.5, 0, 0.5], ["Ru", "3b", 0, 0, 0.5], ["N", "6c", 0, 0, 0.2304], ["N", "18h", 0.1597, 0.8403, 0.1038]], "relaxed_in": "r²SCAN", "starting_structure": "a calculated one from the Alexandria database"}, "values": {"band_gap_eV": 1.34, "gap_type": null, "least_direct_gap_eV": null, "band_gap_with_spin_orbit_eV": 1.15}, "ground_state": {"method": "r²SCAN", "program": "dft", "energy_above_hull_meV_per_atom": 49, "band_gap_eV": 0.21, "band_gap_with_spin_orbit_eV": 0.14, "magnetic_order": "none"}, "run_times": {"this_property": ["HSE06 single point (16 atoms, 4×4×4 k-mesh): 22 s on 16 vCPUs (AMD EPYC).", "HSE06+SOC single point (16 atoms, 4×4×4 k-mesh): 9.5 min on 16 vCPUs (Intel Xeon).", "Together these used 2.6 vCPU-hours."]}}